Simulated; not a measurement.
{"formula": "Ce2HS2F", "space_group": "P-6m2", "property": "magnetic ground state among collinear orders", "method": {"name": "r²SCAN", "program": "dft", "known_error": "On compounds of Ce, Yb and the actinides in our tests, it told rightly whether a magnet has a net moment or is an antiferromagnet in 29 of 41, and gave moments to 30 of 43 that have no magnetic order. Its competing phases and elements may have used any of our builds. Put on one zero, their energies agreed within 0.13 meV per atom in nine of ten, but about one magnetic run in fifty ended in another state."}, "notes": ["The moments are spins alone, and a site's is that within a sphere whose radius is about 0.4 of its atom's shortest bond.", "A label such as Ce1 counts that element's sites, in the structure's order.", "r²SCAN leaves the 4f electron of trivalent Ce at the Fermi level, which can make an insulator a metal. A partly filled 4f shell has several states in r²SCAN, and a calculation can end in one that is up to 0.1 eV per atom above the lowest.", "Beside the open 4f shell of trivalent Ce, Eu or Yb, the gap in r²SCAN usually opens at the 4f levels, and was 4 to 8 times too narrow in our tests on five oxides.", "The moment on Ce is the spin alone, without the orbital moment, which opposes the spin and is usually larger."], "caution": "Some of these results are doubtful; see the notes after them.", "structure": {"cell": {"a": 4.073, "c": 7.648}, "sites": [["Ce", "1a", 0, 0, 0], ["Ce", "1d", "1/3", "2/3", 0.5], ["H", "1b", 0, 0, 0.5], ["S", "2i", "2/3", "1/3", 0.2559], ["F", "1c", "1/3", "2/3", 0]], "relaxed_in": "r²SCAN", "starting_structure": "a calculated one from the Open Quantum Materials Database"}, "values": {"magnetic_order": "ferromagnetic", "kind_of_order_is_decided_in_this_method": false, "net_moment_μB_per_formula_unit": 2.0, "magnetisation_T": 0.21, "site_moments_μB": {"Ce1": 0.95, "Ce2": 0.92}, "list_of_orders_from_another_structure_or_filling": [{"order": "spins opposed in 2/3 of the Ce1–Ce1 pairs at 4.07 Å, 2/3 of the Ce2–Ce2 pairs at 4.07 Å and half of the Ce1–Ce2 pairs at 6.06 Å", "energy_meV_per_magnetic_atom": -110}, {"order": "spins opposed in 2/3 of the Ce1–Ce1 pairs at 4.07 Å, none of the Ce2–Ce2 pairs at 4.07 Å and half of the Ce1–Ce2 pairs at 6.06 Å", "energy_meV_per_magnetic_atom": -89}, {"order": "spins opposed in 2/3 of the Ce1–Ce1 pairs at 4.07 Å, 2/3 of the Ce2–Ce2 pairs at 4.07 Å and 2/3 of the Ce1–Ce2 pairs at 6.06 Å", "energy_meV_per_magnetic_atom": -71}, {"order": "spins opposed in 2/3 of the Ce1–Ce1 pairs at 4.07 Å, 2/3 of the Ce2–Ce2 pairs at 4.07 Å and all of the Ce1–Ce2 pairs at 6.06 Å", "energy_meV_per_magnetic_atom": -70}, {"order": "parallel spins", "energy_meV_per_magnetic_atom": 0}]}, "ground_state": {"method": "r²SCAN", "program": "dft", "energy_above_hull_meV_per_atom": 32}, "notes_on_the_results": {"notes": ["By their coarse meshes of k-points, the list's energies can be several meV off.", "The magnetic order is undecided, since an order that lay near or below parallel spins in rougher runs has no final run on this structure. The values are for the lowest that has one. The pairs that S bridges at over 140° are Ce–S–Ce at 6.06 Å (179°).", "This is the lowest state found from ten collinear starts. The list's distances and energies, per Ce, are from rougher runs with fewer k-points, on the structure to which parallel spins first relaxed. With the two compared states relaxed and with the full k-points, the best other state lies 3.6 meV per Ce higher. The list leaves out further states, from −46 up. In the list, the state at 0 is a metal.", "Parallel spins gain 117 meV per Ce by a distortion that changes the crystal's symmetry, to which an opposed order led. Much of that gain may come from another filling of the f orbitals, and not from the atoms' moves.", "A distortion to a lower symmetry strains the crystal by up to 0.2% and shifts atoms by up to 0.03 Å, which is averaged out in the structure that is given.", "Another order, which lay 46 meV per Ce below parallel spins in the rougher runs, has no final run on this state's structure. So their lead may be smaller.", "The list is from before parallel spins gained 117 meV per Ce, so its differences hold much of that gain, and aren't couplings of the spins."]}}